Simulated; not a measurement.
{"formula": "LaRu", "space_group": "Pnma", "property": "electric field gradients and quadrupole couplings", "method": {"name": "r²SCAN", "program": "dft", "known_error": "In our tests on 74 crystals, 83 quadrupole couplings of various elements lay typically 10% from the measured ones, and within 25% four times in five, though small ones can be far off."}, "notes": ["The gradients are for atoms at rest. Vzz is the tensor's principal value of largest size. A coupling is the size of eQVzz/h, for the isotope's tabulated quadrupole moment Q (Stone, IAEA, INDC(NDS)-0833, 2021)."], "caution": "Some of these results are doubtful; see the notes after them.", "structure": {"cell": {"a": 8.571, "b": 4.453, "c": 5.374}, "sites": [["La", "4c", 0.1735, 0.25, 0.0551], ["Ru", "4c", 0.0244, 0.25, 0.5701]], "relaxed_in": "r²SCAN", "starting_structure": "a calculated one from the Alexandria database"}, "values": {"sites": {"La": {"Vzz_1e21_V_per_m2": -11.1, "asymmetry": 0.41, "Vzz_axis": "at 76° to its shortest bond (to Ru)", "isotope": "139La", "quadrupole_coupling_size_MHz": 55.1, "highest_NQR_line_MHz": 11.6}, "Ru": {"Vzz_1e21_V_per_m2": 4.44, "asymmetry": 0.19, "isotope": "101Ru", "quadrupole_coupling_size_MHz": 49.3, "highest_NQR_line_MHz": 14.7}}}, "ground_state": {"method": "r²SCAN", "program": "dft", "energy_above_hull_meV_per_atom": 77, "magnetic_order": "none"}, "notes_on_the_results": {"notes": ["At Ru, a coarser mesh of k-points may change the gradient by up to a quarter, or by 0.04 × 10²¹ V/m² where it is small.", "The remaining notes are on the crystal's structure and ground state.", "The crystal lies 77 meV per atom above another structure of this formula, one from OQMD in space group P6_3/mmc."]}, "run_times": {"this_property": ["r²SCAN single point with electric field gradients, 2 runs (8 atoms): 13 s (840 k-points) and 16 s (1,960 k-points) on 16 vCPUs (AMD EPYC)."]}}